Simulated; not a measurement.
{"formula": "Cs2Cd2SnTe4", "space_group": "C2/m", "property": "Bader charges", "method": {"name": "r²SCAN+rVV10, with Bader's analysis of the density", "program": "our DFT code", "known_error": "In our tests on over 100 crystals, our DFT code's and VASP's mean charges of an element differed by 0.01 e in the median, and by about 0.3 e at most, in perchlorates, where our DFT code's match a calculation with all the electrons."}, "notes": ["Sites are numbered by element in the order of the structure's list, and are given only where an element's atoms differ by 0.05 e or more.", "A Bader charge is not an oxidation state: in a salt it's usually smaller, and in an alloy it also counts how the atoms share the space.", "Our own script averages the atoms' charges, and gives any maximum of the density on a bond between two like atoms of a non-metal or metalloid to those atoms.", "The values leave out spin–orbit coupling.", "The remaining notes are on the crystal's structure and ground state.", "Without spin–orbit coupling, a narrow gap in r²SCAN+rVV10 of a compound of Sb, Te, Hg or Tl can be too wide as well as too narrow."], "values": {"mean_charges_e": {"Cs": 0.76, "Cd": 0.55, "Sn": 0.76, "Te": -0.85}, "charges_of_unlike_sites_e": {"Te1": -0.82, "Te2": -0.88}, "mean_basin_volumes_Å3": {"Cs": 40.0, "Cd": 22.7, "Sn": 26.0, "Te": 46.3}}, "structure": {"cell": {"a": 17.202, "b": 4.672, "c": 8.894, "beta": 108.55}, "sites": [["Cs", "4i", 0.129, 0, 0.5559], ["Cd", "4i", 0.3313, 0, 0.0256], ["Sn", "2a", 0, 0, 0], ["Te", "4i", 0.2001, 0, 0.1752], ["Te", "4i", 0.4877, 0, 0.241]], "relaxed_in": "r²SCAN+rVV10", "starting_structure": "a calculated one from the Alexandria database"}, "ground_state": {"method": "r²SCAN+rVV10", "program": "our DFT code", "energy_above_hull_meV_per_atom": 19, "magnetic_order": "none"}, "run_times": {"this_property": ["Our DFT code, r²SCAN+rVV10 single point with Bader charges (9 atoms, 135 k-points): 22 s on 16 vCPUs (Intel Xeon)."]}}